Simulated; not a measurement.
{"formula": "LiSeF5", "space_group": "Cc", "property": "point defect", "of": {"defect": "O on F's site", "site": ["F", "4a", 0.3274, 0.4807, 0.3039]}, "method": {"name": "r²SCAN supercell at one k-point, searched from several starting structures in PBEsol, relaxed in VASP, given its energies by single points in our DFT code, corrected for its size, and set against HSE06's band edges", "program": "VASP 6.6.1 for the supercells' structures, with our DFT code for their energies, our DFT code for the band edges and the permittivity, and pydefect 0.10.1 for the correction", "known_error": "Twenty-four acceptors' levels were 0.26 eV from measured ones on average, and mostly too deep, and localised holes were up to 0.8 eV too deep; formation energies were 0.5 eV off for Schottky and Frenkel pairs, nearly all in halides, and a like calculation of neutral oxygen vacancies was 0.8 eV off. All those tests but the oxygen vacancies' had VASP's energies for the supercells, and not our DFT code's. The cells weren't relaxed again in our DFT code, which would usually change the energies only slightly."}, "notes": ["Charges from +1 to −1 were calculated, in a supercell of 70 atoms whose images lie 9.8 Å apart. There, at one mean-value k-point, away from Γ, VASP relaxed eleven defect structures with PBEsol, and then, with r²SCAN, the best at each charge that the defect held. A relaxation stops, often at its first step in the second functional, once it is predicted to gain under 4 meV more in the first or 8 meV in the second, and that gain is counted. One that runs out of steps may have up to 50 meV left. The size correction (after Kumagai and Oba) uses a static permittivity of 3.4 to 6.6 by axis. Of three sites it is on the one that is lowest at a charge of −1, by 0.07 and 0.25 eV in PBEsol. Its other charges were started only there, and on another site its levels may differ. Of the five sites that F has, only three were calculated.", "The remaining notes are on the crystal's structure and ground state.", "The gap of a halide in r²SCAN is typically 25 to 35% too narrow, by our tests."], "caution": "Some of these results are doubtful; see the notes after them.", "values": {"host_band_gap_eV": 7.16, "stable_charges": [1, 0, -1], "transition_levels": [{"charges": "+1/0", "above_valence_band_eV": null, "below_conduction_band_eV": null}, {"charges": "0/-1", "above_valence_band_eV": 3.4, "below_conduction_band_eV": 3.75, "kind": "hole localised at the defect"}], "formation_energy_with_fermi_level_at_valence_band_top_eV": {"+1": null, "0": 0.87, "-1": 4.28}, "formation_energy_with_fermi_level_in_mid_gap_eV": 0.7, "growth_for_these_energies": {"favours_the_defect": "most", "chemical_potentials_from_elements_at_0_K_eV": {"O": -1.1, "F": -2.18}, "in_equilibrium_with": ["the phases into which the crystal would decompose, in its place", "O₂ gas at 1000 K and 1 bar", "solid SeF₄ from the Materials Project", "solid SeOF₂ from the Materials Project"]}, "unpaired_electrons": {"+1": null, "0": 1, "-1": 0}}, "structure": {"cell": {"a": 8.837, "b": 6.774, "c": 7.077, "beta": 112.14}, "sites": [["Li", "4a", 0, 0.156, 0], ["Se", "4a", 0.224, 0.2759, 0.724], ["F", "4a", 0.0928, 0.3332, 0.8723], ["F", "4a", 0.1459, 0.0149, 0.6926], ["F", "4a", 0.3274, 0.4807, 0.3039], ["F", "4a", 0.3883, 0.2027, 0.6329], ["F", "4a", 0.3586, 0.1935, 0.9544]], "relaxed_in": "r²SCAN", "starting_structure": "a calculated one from the Alexandria database"}, "ground_state": {"method": "r²SCAN", "program": "our DFT code", "energy_above_hull_meV_per_atom": 14, "magnetic_order": "none"}, "notes_on_the_results": {"notes": ["Aligned by the mean electrostatic potential, HSE06's valence-band top lies 0.70 eV below r²SCAN's, and its conduction-band bottom 0.48 eV above r²SCAN's, whose gap is 5.97 eV with the supercell's settings. Unless it is said below, a deep level stays put while those edges move, so its depth changes by that edge's shift.", "The formation energies and levels are from single points in our DFT code with r²SCAN, at the same k-point, on the structures that VASP relaxed: the perfect cell's and the defect's at charges of +1, 0 and −1, and also as the trapped hole distorts it. The elements' energies are our DFT code's too, as the chemical potentials are. The structures, the spins, the orbitals that decide which states count and the relaxation that follows a capture are VASP's. So are r²SCAN's own gap and band edges above, and the energy by which the perfect crystal traps a carrier, which therefore compares only roughly with the energies here.", "The level (+1/0) isn't settled, since if the localised hole comes out too deep, it comes out too near the valence band. At the level (0/−1) the hole is localised on and around one Se (one with 3 F and 1 O neighbours). Its energy is taken from the orbital that it empties, in the distorted cell with that orbital filled, since r²SCAN would spread it out, and moves with the valence-band top from r²SCAN to HSE06. In our tests holes that spread this far over their neighbours came out 0.2 to 0.3 eV too deep in a cell of the usual size.", "At a charge of −1, it has 1 Se at 1.63 Å and 1 Li at 1.86 Å, where F had 1 Li at 1.87 Å and 1 Se at 1.87 Å, and one F atom has moved 0.9 Å off its site. At a charge of +1, it has 1 Se at 1.58 Å, where F had 1 Li at 1.87 Å and 1 Se at 1.87 Å (of which 1 Li is now 2.27 Å away), and lies 0.3 Å off the site, and one F atom has moved 1.2 Å off its site. At a charge of 0 the defect has the localised hole. 30% of its orbital is on one Se, with 43% in all on three F and 22% on one O nearby. The Se's bond to O, of 1.63 Å, hardly changes, and its 3 bonds to F, of 1.77 to 1.97 Å, shorten by between 0.05 and 0.11 Å. At one F, the angle between its two bonds closes from 133° to 123°. A bond forms between one F and one Se, which close from 2.53 to 2.03 Å.", "These energies put the crystal 14 meV per atom above its competing phases of other formulas, which is within the functional's error, so it is taken as level with them, which narrows the chemical potentials' range or fixes them.", "The following capture's numbers are only for information, and aren't settled, since the carrier is loosely trapped, and in GaN such a one's emission came out 0.8 eV too low. At a charge of 0 the defect can capture an electron from the conduction-band bottom, which frees 3.75 eV. The atoms then move, by 4.8 amu^½ Å in mass-weighted distance, and give 1.86 eV to phonons, so the emission peaks at 1.89 eV. Of that relaxation, 0.53 eV is the correction for the cell's size, mostly for the ions' polarisation beyond it. The motion and its forces are only those within the cell. By the forces that set off that motion, the phonons' mean energy is 62 meV, and so the Huang–Rhys factor is 30. That makes the band 0.80 eV wide at half its height in the cold, and 0.88 eV at 300 K. The two states' parabolas cross 0.48 eV up, which is the classical barrier to capture without light. Any error in HSE06's gap passes into these energies.", "At a charge of +1 at least one starting structure didn't settle, or rearranged the whole cell, and is left out.", "By this method a hole also traps itself in the perfect crystal, by 1.55 eV, so no more than the rest of its depth binds it to the defect.", "F₂ and O₂ are taken as no richer than at 1000 K and 1 bar, and all else is at 0 K. With the Fermi level less than 2.88 eV below the conduction-band bottom its energy is below zero, so it would form until it had pushed the Fermi level back.", "The charge 0 may not be stable, since its hole moves with a band edge that may lie far beyond HSE06's. Only the nearest neighbours are listed, so longer bonds may be left out. HSE06 often makes so wide a gap too narrow, by a few tenths of an eV or, in the widest, by over 2 eV, so levels may lie further from one edge or both than is given, and one just inside the true gap may be missed. The edges' error also passes into the formation energies of charged states, and of those with a shallow or localised carrier.", "With two or more holes, this defect may have a lower structure than the search found, since the atoms around it can then bond or move in more ways than were tried. So the values that this is likeliest to change aren't given, and the others are for the structures that were found.", "The remaining notes are on the crystal's structure and ground state.", "The crystal's relaxation moved far from the starting structure."]}, "run_times": {"this_property": ["Our DFT code, r²SCAN single point (14 atoms, 48 k-points): 17 s on 4 vCPUs (Intel Xeon).", "Our DFT code, HSE06 single point with band energies (14 atoms, 30 k-points, bands at 4 k-points): 98 s on 16 vCPUs (Intel Xeon).", "Our DFT code, r²SCAN single point with band energies (14 atoms, 128 k-points, bands at 4 k-points): 28 s on 4 vCPUs (Intel Xeon).", "Our DFT code, r²SCAN DFPT Γ-point phonons, permittivity and Born charges with their ground state (14 atoms, 48 k-points, further k-points of its own for the field's response): 36 s on 16 vCPUs (Intel Xeon).", "pydefect, finite-size charge corrections, 18 runs: 2 to 3 s each on 4 vCPUs (AMD EPYC), summing to 42 s.", "Our DFT code, r²SCAN single point, 5 runs (70 atoms, 1 k-point): from 32 s (charged cell) to 74 s (spin-polarised) on 4 vCPUs (Intel Xeon), summing to 3.8 min.", "Our DFT code, r²SCAN single point with band energies (14 atoms, 128 k-points, bands at 15 k-points): 38 s on 4 vCPUs (Intel Xeon).", "Its runs, timed or not, include those on the perfect crystal, and any on an element, but not those behind its hull of competing phases."]}}